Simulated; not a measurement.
{"formula": "La2Ir3AgSn4", "space_group": "P-4m2", "property": "optical response and colour of a metal", "method": {"name": "r²SCAN", "program": "dft", "known_error": "In our tests on 21 metals, its reflectance near 633 nm missed the measured one by 4 percentage points in the median, but by 19 to 28 in copper, TiN and AuAl₂, and in an earlier test by 38 in VN."}, "notes": ["The spectrum is that of independent particles, without local fields or spin–orbit coupling. The free electrons' damping isn't calculated, but taken as 0.1 eV. The transitions between bands are smeared by 0.1 eV, and their lifetimes, which would smooth peaks and dips, are left out.", "A reflectance is a flat surface's at normal incidence, and the colour is that of its mirror reflection in daylight. They and ε are means over polarisations. The film is free-standing and has that mean ε, and the sunlight is AM1.5G. The sphere is far smaller than the wavelength, and a value for a range is a mean over photon energy.", "r²SCAN misplaces the f levels of La, so the transitions from or to them are unreliable.", "The lowest plasmon is taken as the first energy at which ε₁ rises through zero with an ε₂ under 2, or under 5 if that zero is sharp. The strongest peak of energy loss can lie far higher. Over 8 eV ε₁ often grazes zero, so the plasmon can be many eV wide, and another zero could have counted. Its energy hasn't been tested against measurement."], "values": {"unscreened_plasma_energy_of_free_electrons_eV": 3.74, "least_unscreened_plasma_energy_over_polarisations_eV": 1.88, "polarisation_of_plasmon_and_onset": "across c", "lowest_plasmon_eV": 13.95, "interband_onset_eV": null, "reflectance_percent": {"450 nm": 41, "550 nm": 44, "633 nm": 48, "650 nm": 49}, "permittivity_at_633_nm": {"ε1": -1.2, "ε2": 13}, "interband_ε2": {"0.5 eV": 67, "0.75 eV": 58, "1 eV": 36, "1.25 eV": 26, "1.5 eV": 14, "2 eV": 12, "3 eV": 8.8, "5 eV": 8.5}, "plasmonic_quality_−ε1/ε2_at_633_nm": 0.1, "colour_CIELAB": {"L*": 73, "a*": 2, "b*": 5, "C*": 5}, "sunlight_absorbed_by_an_opaque_piece_percent": 43, "daylight_through_a_10_nm_film_percent": 37, "width_of_hyperbolic_range_eV": 0.0, "absorption_of_a_small_sphere_in_water_um2_per_um3": {"400 to 700 nm": 22, "700 to 1350 nm": 7.2}, "mean_interband_ε2_from_800_to_2500_nm": 39}, "structure": {"cell": {"a": 4.561, "c": 10.844}, "sites": [["La", "2g", 0, 0.5, 0.2556], ["Ir", "1a", 0, 0, 0], ["Ir", "2g", 0, 0.5, 0.6278], ["Ag", "1b", 0.5, 0.5, 0], ["Sn", "1c", 0.5, 0.5, 0.5], ["Sn", "1d", 0, 0, 0.5], ["Sn", "2g", 0, 0.5, 0.866]], "relaxed_in": "r²SCAN", "starting_structure": "a calculated one from the Alexandria database"}, "ground_state": {"method": "r²SCAN", "program": "dft", "energy_above_hull_meV_per_atom": 40, "magnetic_order": "none"}, "notes_on_the_results": {"notes": ["The free electrons' plasma energy is 3.74 eV (4.4 across c and 1.9 along c). The plasmon is given for light polarised across c, where the crystal conducts best. That polarisation's ε₁ first rises through zero at 2.20 eV, but with an ε₂ of 11 that is too damped to count as a plasmon. The lowest zero that is sharp, or has little loss, is the plasmon at 13.95 eV.", "For light polarised across c, the ε₂ of the transitions between bands is already over 1 at 0.3 eV, the lowest energy that is looked at, so no onset is given. A clear window, in which it stays under 1 just above the plasmon, is looked for only where the plasmon lies under 5 eV.", "At 633 nm, depending on the polarisation, it reflects 47% across c and 51% along c, a contrast of 4 points.", "The absorption of a small sphere of it in water has no strong, clear peak between 0.5 and 5 eV, but rises to 53 μm² per μm³ by 5 eV. The sphere's plasmon needs ε₁ near −3.5 and a small ε₂.", "From 5.32 eV to 5.91 eV, ε₁ is negative for one polarisation and positive for another, and that is the widest of several such stretches. But to count as hyperbolic it has to be larger in size than ε₂ in both, and no such range is 0.05 eV wide. Within that stretch it comes nearest at 5.72 eV, where ε is 1.0 + 7.1i across c and −0.70 + 7.1i along c."]}, "run_times": {"this_property": ["r²SCAN single point with independent-particle optics (10 atoms, 256 k-points, 128-point k-mesh for the optics, 180 bands, k·p interpolation between the k-points): 2.3 min on 4 vCPUs (Intel Xeon)."]}}